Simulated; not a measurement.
{"formula": "Y8As3Se4", "space_group": "C2/m", "property": "relaxed structure and formation energy", "method": {"name": "r²SCAN+rVV10", "program": "dft"}, "notes": ["A learned potential took the relaxation's first steps, and DFT finished it. No distortion of lower symmetry was looked for, except any that an order of spins or orbitals brings, so the crystal may be unstable against one.", "The hull is built from a list of measured and predicted phases of these elements, in the same method. Most of those were relaxed by a learned potential and then loosely by DFT, which in a few left the potential's cell as it was.", "In our tests the cohesive energies of 22 transition metals missed by 0.4 eV per atom on average, and a compound carries its elements' errors in proportion.", "The states at the Fermi level are averaged over about 0.1 eV.", "A label such as Y1 counts that element's sites, in the structure's order.", "The formation energy is relative to hcp Y (ferromagnetic in r²SCAN+rVV10, unlike the real metal; the moments lower that metal by about 40 meV per Y atom), grey As and trigonal Se.", "Our list of phases has no other structure of this formula, so none was compared."], "values": {"formation_energy_eV_per_atom": -1.848, "energy_above_hull_meV_per_atom": 33, "cohesive_energy_eV_per_atom": 5.5, "band_gap_eV": 0.0, "states_at_fermi_level_per_eV_per_atom": 0.39, "unenhanced_sommerfeld_coefficient_mJ_per_K2_per_mol_of_atoms": 0.92, "density_g_per_cm3": 5.54, "volume_Å3_per_atom": 25.03, "magnetic_order": "none", "dimensions_of_bonding": 3, "is_polar": false, "nearest_neighbours_Å": {"Y–As": 2.82, "Y–Se": 2.86}, "neighbours": {"Y1": "3 As (1 at 2.82 and 2 at 2.87 Å) and 3 Se (2 at 2.86 and 1 at 2.91 Å) [YAs₃Se₃ octahedron]", "Y2": "2 As at 2.86 Å and 3 Se (2 at 2.87 and 1 at 2.88 Å) [YAs₂Se₃ square pyramid]", "Y3": "3 As (1 at 2.84 and 2 at 2.86 Å) and 2 Se at 2.90 Å [YAs₃Se₂ square pyramid]", "Y4": "1 As at 2.82 Å and 4 Se (2 at 2.86, 1 at 2.87 and 1 at 2.89 Å) [YAsSe₄ square pyramid]", "As1": "6 Y (4 at 2.82 and 2 at 2.84 Å)", "As2": "6 Y (4 at 2.86 and 2 at 2.87 Å)", "Se1 and Se2": "6 Y at 2.87 to 2.91 Å", "Se3": "6 Y (4 at 2.86 and 2 at 2.87 Å)"}, "shortest_distances_of_other_pairs_Å": {"Y–Y": 3.97}, "lowest_mixture_of_other_formulas": [{"formula": "Y2AsSe", "space_group": "I4_1/amd", "share_of_atoms": 0.533, "formation_energy_eV_per_atom": -2.007, "structure_is_by_analogy": true}, {"formula": "Y3AsSe2", "space_group": "Immm", "share_of_atoms": 0.4, "formation_energy_eV_per_atom": -2.027, "structure_is_from": "Alexandria"}, {"formula": "Y", "share_of_atoms": 0.067}], "energy_above_that_mixture_meV_per_atom": 33}, "structure": {"cell": {"a": 11.431, "b": 11.454, "c": 8.083, "beta": 134.81}, "sites": [["Y", "4g", 0, 0.2458, 0], ["Y", "4h", 0, 0.2486, 0.5], ["Y", "4i", 0.2431, 0, 0.4944], ["Y", "4i", 0.2468, 0, 0.0001], ["As", "2a", 0, 0, 0], ["As", "4f", 0.25, 0.25, 0.5], ["Se", "2b", 0, 0.5, 0], ["Se", "2d", 0, 0.5, 0.5], ["Se", "4e", 0.25, 0.25, 0]], "relaxed_in": "r²SCAN+rVV10", "before_relaxation": {"source": "a calculated one from the Alexandria database", "space_group": "C2/m", "cell": {"a": 11.496, "b": 11.523, "c": 8.134, "beta": 134.83}, "sites": [["Y", "4g", 0, 0.2459, 0], ["Y", "4h", 0, 0.2487, 0.5], ["Y", "4i", 0.2436, 0, 0.4944], ["Y", "4i", 0.2472, 0, 0.0009], ["As", "2a", 0, 0, 0], ["As", "4f", 0.25, 0.25, 0.5], ["Se", "2b", 0, 0.5, 0], ["Se", "2d", 0, 0.5, 0.5], ["Se", "4e", 0.25, 0.25, 0]]}}, "notes_on_the_results": {"notes": ["Through its 1 to 3 As and 2 to 4 Se, each Y shares edges with 8 to 12 Y, and corners with 6 to 9 Y (Y–As/Se–Y 89 to 180°).", "No lower state came from starting with parallel spins."], "on_the_method": {"known_error": "On compounds with a large volume per atom in our tests, it missed measured formation enthalpies by 0.06 eV per atom and volumes by 1.7% on average. Its competing phases and elements may have used any of our builds. Put on one zero, their energies agreed within 0.13 meV per atom in nine of ten, but about one magnetic run in fifty ended in another state."}}, "run_times": {"relaxation_and_ground_state": ["The learned potential PET-MAD, first guess at the structure, which DFT may not use (15 atoms): 10 s on 4 vCPUs (AMD EPYC).", "r²SCAN+rVV10 single point (15 atoms, 3×3×3 k-mesh, spin-polarised): 33 s on 4 vCPUs (Intel Xeon).", "r²SCAN+rVV10 single point, 4 runs (15 atoms): from 8 s (96 k-points, light settings) to 17 s (6×6×6 k-mesh) on 16 vCPUs (AMD EPYC), summing to 55 s.", "r²SCAN+rVV10 relaxation (15 atoms, 5×5×5 k-mesh, 5 steps): 17 s on 16 vCPUs (AMD EPYC).", "r²SCAN+rVV10 single point with band energies (15 atoms, 5×5×5 k-mesh, bands at 150 k-points): 22 s on 16 vCPUs (AMD EPYC).", "Together these used 28 vCPU-minutes."]}}